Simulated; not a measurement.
{"formula": "Ba3Ag4Al2", "space_group": "C2/m", "property": "orbital make-up of the electronic states", "method": {"name": "r²SCAN, with Löwdin's projections of the states", "program": "our DFT code", "known_error": "In our tests on 61 crystals, our DFT code and VASP agreed within 0.05 eV on a centre and 1 point on a share nine times in ten, but another choice of orbitals often changes a share by 10 to 60% of itself, and typically moves a centre by 0.1 eV, or by 0.3 for an early metal's d and 0.7 for a metal's p."}, "notes": ["Our DFT code projects the states on free atoms' orbitals, made orthogonal by Löwdin's method, and our own script averages over energy, so counts and shares are approximate.", "A shell's centre is the mean energy of the middle 80% of its filled states, over all its element's atoms, and its marks are the means around their 10% and 90% points. Its count includes its share of the bonds, so a formally empty shell has one too.", "Energies are from the Fermi level, and states are counted down to −12 eV, or −17 for Ba 5p and Al 3p. A shell may have gaps between its marks, so its centre is a mean and needn't be a level. Weight in a distant band can pull a mark far out, and the centre too.", "Densities of states are of both spins, and are converged to about 5%, except beside narrow peaks and in dips. Those at the Fermi level are averaged over about 0.1 eV, so beside a steep edge they take in its tail.", "The rest of the states lies in shells that aren't named, such as most elements' outer s, or in no orbital, as between the atoms. Most metals' empty p shells aren't projected on, so their neighbours' counts and shares take in part of that weight.", "The empty d shell of Ba is projected on for the shares, and not for the counts.", "The d shell of Ba is wide enough to take in part of the neighbours' states, so its weight at the Fermi level can be too high.", "These states are calculated without spin–orbit coupling, which would split Ba 5p."], "structure": {"cell": {"a": 12.477, "b": 4.797, "c": 9.533, "beta": 112.02}, "sites": [["Ba", "2a", 0, 0, 0], ["Ba", "4i", 0.3768, 0, 0.3124], ["Ag", "4i", 0.1394, 0, 0.42], ["Ag", "4i", 0.276, 0, 0.9267], ["Al", "4i", 0.3334, 0, 0.6742]], "relaxed_in": "r²SCAN", "starting_structure": "a calculated one from the Alexandria database"}, "values": {"filled_shells": {"Ba 5p": {"electrons_per_atom": 6.0, "centre_eV": -14.13, "lower_mark_eV": -14.4, "upper_mark_eV": -13.9}, "Ag 4d": {"electrons_per_atom": 9.8, "centre_eV": -5.08, "lower_mark_eV": -5.6, "upper_mark_eV": -4.5}, "Al 3p": {"electrons_per_atom": 2.8, "centre_eV": -1.83, "lower_mark_eV": -5.7, "upper_mark_eV": -0.3}}, "states_at_the_fermi_level_per_eV_per_atom": 0.51, "mean_states_per_eV_per_atom_in_ranges_from_the_fermi_level": {"−1.5 to 0 eV": 0.46, "−0.3 to 0 eV": 0.5, "0 to 0.3 eV": 0.59, "0 to 1.5 eV": 0.69}, "shares_at_the_fermi_level_percent": {"Ba 5d": 42, "Al 3p": 33, "Ag 4d": 3, "the rest": 21}, "states_at_the_fermi_level_per_eV_per_atom_of_its_element": {"Ba 5d": 0.65, "Ag 4d": 0.04, "Al 3p": 0.77}}, "ground_state": {"method": "r²SCAN", "program": "our DFT code", "energy_above_hull_meV_per_atom": 55, "magnetic_order": "none"}, "notes_on_the_results": {"notes": ["Within 1.5 eV of the Fermi level the density of states, per eV and atom and averaged over about 0.1 eV, is highest (0.82) at +0.40 eV. Within 1.5 eV of the Fermi level it is lowest (0.26) at the lower end of that range."]}, "run_times": {"this_property": ["Our DFT code, r²SCAN single point with density of states, 2 runs (9 atoms, 256 k-points, 1,800-point k-mesh for the density of states): 50 to 55 s each on 16 vCPUs (AMD EPYC).", "Of these, the runs added for the analysis of the shells (methods run: r²SCAN) used 15 vCPU-minutes.", "Of these, the runs added for the analysis of the Fermi level (methods run: r²SCAN) used 13 vCPU-minutes.", "A calculation may also rest on runs that weren't added for it."]}}